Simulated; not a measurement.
{"formula": "Pd5Te", "space_group": "C2/m", "property": "relaxed structure and formation energy", "method": {"name": "r²SCAN", "program": "our DFT code", "known_error": "On alloys and other crystals with few anions or none in our tests, it missed measured formation enthalpies by 0.05 eV per atom and volumes by 1.5% on average. Its competing phases and elements may have used any of our builds. Put on one zero, their energies agreed within 0.13 meV per atom in nine of ten, but about one magnetic run in fifty ended in another state."}, "notes": ["A learned potential took the relaxation's first steps, and DFT finished it. No distortion of lower symmetry was looked for, except any that an order of spins or orbitals brings, so the crystal may be unstable against one.", "The values with spin–orbit coupling rest on a further run, with no atom moved. All the others leave it out.", "The hull is built from a list of measured and predicted phases of these elements, in the same method. Most of those were relaxed by a learned potential and then loosely by DFT, which in a few left the potential's cell as it was.", "In our tests the cohesive energies of 22 transition metals missed by 0.4 eV per atom on average, and a compound carries its elements' errors in proportion.", "The states at the Fermi level are averaged over about 0.1 eV.", "A label such as Pd1 counts that element's sites, in the structure's order.", "The formation energy is relative to fcc Pd (ferromagnetic in r²SCAN, unlike the real metal; the moments lower that metal by about 10 meV per Pd atom) and trigonal Te."], "structure": {"cell": {"a": 5.703, "b": 7.963, "c": 8.637, "beta": 96.82}, "sites": [["Pd", "4g", 0, 0.1981, 0], ["Pd", "4i", 0.2578, 0, 0.5137], ["Pd", "4i", 0.3336, 0, 0.8524], ["Pd", "8j", 0.0233, 0.2393, 0.6678], ["Te", "4i", 0.2334, 0, 0.2095]], "relaxed_in": "r²SCAN", "before_relaxation": {"source": "a calculated one, made by putting other elements into a structure from the Materials Project or the Crystallography Open Database and relaxing it with the learned potential PET-OMat", "space_group": "C2/m", "cell": {"a": 5.758, "b": 8.035, "c": 8.67, "beta": 96.81}, "sites": [["Pd", "4g", 0, 0.1979, 0], ["Pd", "4i", 0.2571, 0, 0.5132], ["Pd", "4i", 0.3309, 0, 0.8529], ["Pd", "8j", 0.0232, 0.2394, 0.668], ["Te", "4i", 0.2365, 0, 0.2082]]}}, "values": {"formation_energy_eV_per_atom": -0.208, "energy_above_hull_meV_per_atom": 0, "cohesive_energy_eV_per_atom": 4.0, "band_gap_eV": 0.0, "states_at_fermi_level_per_eV_per_atom": 0.52, "unenhanced_sommerfeld_coefficient_mJ_per_K2_per_mol_of_atoms": 1.23, "density_g_per_cm3": 11.25, "volume_Å3_per_atom": 16.23, "magnetic_order": "none", "formation_energy_with_spin_orbit_eV_per_atom": -0.199, "band_gap_with_spin_orbit_eV": 0.0, "states_at_fermi_level_with_spin_orbit_per_eV_per_atom": 0.53, "dimensions_of_bonding": 3, "is_polar": false, "nearest_neighbours_Å": {"Pd–Te": 2.59}, "neighbours": {"Pd1": "2 Te at 2.64 Å and 9 Pd at 2.83 to 3.16 Å [2 more Te at 3.47 Å]", "Pd2": "1 Te at 2.61 Å and 11 Pd at 2.76 to 2.96 Å", "Pd3": "3 Te (1 at 2.59, 1 at 3.20 and 1 at 3.21 Å) and 10 Pd at 2.83 to 2.99 Å", "Pd4": "2 Te at 2.65 and 2.70 Å and 10 Pd at 2.76 to 2.96 Å", "Te": "10 Pd (8 at 2.59 to 2.70 and 2 at 3.20 to 3.21 Å)"}, "lowest_mixture_of_other_formulas": [{"formula": "Pd13Te3", "space_group": "Fd-3m", "share_of_atoms": 0.889, "formation_energy_eV_per_atom": -0.216, "structure_is_from": "the Materials Project"}, {"formula": "Pd", "share_of_atoms": 0.111}], "energy_above_that_mixture_meV_per_atom": -16}, "measured": ["Measured on Pd5Te (phase not stated): band gap 0 eV (a metal, no gap)."], "notes_on_the_results": {"notes": ["Through its 1 to 3 Te, each Pd shares edges with 0 to 4 Pd, and corners with 9 to 19 Pd (Pd–Te–Pd 59 to 167°).", "An estimate puts this formula's other structure higher. It rests on a stored DFT result in VASP's r²SCAN, shifted by a fit to the scale of our DFT code's r²SCAN. Only the shift depends on a structure that a learned potential relaxed.", "The relaxed crystal is itself among the listed phases, one built by analogy with a form of Pd₅As.", "No lower state came from starting with parallel spins."]}, "run_times": {"relaxation_and_ground_state": ["The learned potential PET-MAD, first guess at the structure, which DFT may not use (12 atoms): 12 s on 4 vCPUs (AMD EPYC).", "Our DFT code, r²SCAN single point, 2 runs (12 atoms): 20 s (180 k-points, light settings) and 21 s (48 k-points, spin-polarised) on 4 vCPUs (AMD EPYC).", "Our DFT code, r²SCAN single point, 3 runs (12 atoms): from 10 s (180 k-points, spin-polarised, light settings) to 16 s (486 k-points) on 16 vCPUs (AMD EPYC), summing to 38 s.", "Our DFT code, r²SCAN relaxation (12 atoms, 240 k-points, 5 steps): 18 s on 16 vCPUs (AMD EPYC).", "Our DFT code, r²SCAN single point with band energies (12 atoms, 256 k-points, bands at 320 k-points): 27 s on 16 vCPUs (AMD EPYC).", "Our DFT code, r²SCAN single point with density of states (12 atoms, 108 k-points, 864-point k-mesh for the density of states): 12 s on 16 vCPUs (AMD EPYC).", "Our DFT code, r²SCAN+SOC single point with density of states (12 atoms, 108 k-points, 864-point k-mesh for the density of states): 49 s on 16 vCPUs (AMD EPYC).", "Together these used 42 vCPU-minutes."]}}